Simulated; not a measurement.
{"formula": "MgRu2Ge2", "space_group": "P4/mbm", "property": "orbital make-up of the electronic states", "method": {"name": "r²SCAN, with Löwdin's projections of the states", "program": "our DFT code", "known_error": "In our tests on 61 crystals, our DFT code and VASP agreed within 0.05 eV on a centre and 1 point on a share nine times in ten, but another choice of orbitals often changes a share by 10 to 60% of itself, and typically moves a centre by 0.1 eV, or by 0.3 for an early metal's d and 0.7 for a metal's p."}, "notes": ["Our DFT code projects the states on free atoms' orbitals, made orthogonal by Löwdin's method, and our own script averages over energy, so counts and shares are approximate.", "A shell's centre is the mean energy of the middle 80% of its filled states, over all its element's atoms, and its marks are the means around their 10% and 90% points. Its count includes its share of the bonds, so a formally empty shell has one too.", "Energies are from the Fermi level, and states are counted down to −12 eV, or −17 for Ge 4s and Ge 4p. A shell may have gaps between its marks, so its centre is a mean and needn't be a level. Weight in a distant band can pull a mark far out, and the centre too.", "Densities of states are of both spins, and are converged to about 5%, except beside narrow peaks and in dips. Those at the Fermi level are averaged over about 0.1 eV, so beside a steep edge they take in its tail.", "The rest of the states lies in shells that aren't named, such as most elements' outer s, or in no orbital, as between the atoms. Most metals' empty p shells aren't projected on, so their neighbours' counts and shares take in part of that weight."], "values": {"filled_shells": {"Ru 4d": {"electrons_per_atom": 7.7, "centre_eV": -2.69, "lower_mark_eV": -5.7, "upper_mark_eV": -0.8}, "Ge 4s": {"electrons_per_atom": 1.3, "centre_eV": -10.11, "lower_mark_eV": -11.9, "upper_mark_eV": -6.5}, "Ge 4p": {"electrons_per_atom": 2.9, "centre_eV": -4.53, "lower_mark_eV": -7.7, "upper_mark_eV": -1.7}}, "states_at_the_fermi_level_per_eV_per_atom": 0.35, "mean_states_per_eV_per_atom_in_ranges_from_the_fermi_level": {"−1.5 to 0 eV": 0.61, "−0.3 to 0 eV": 0.38, "0 to 0.3 eV": 0.32, "0 to 1.5 eV": 0.4}, "shares_at_the_fermi_level_percent": {"Ru 4d": 70, "Ge 4p": 18, "Ge 4s": 1, "the rest": 11}, "states_at_the_fermi_level_per_eV_per_atom_of_its_element": {"Ru 4d": 0.61, "Ge 4s": 0.013, "Ge 4p": 0.15}}, "structure": {"cell": {"a": 7.127, "c": 2.924}, "sites": [["Mg", "2a", 0, 0, 0], ["Ru", "4h", 0.1515, 0.6515, 0.5], ["Ge", "4g", 0.3569, 0.8569, 0]], "relaxed_in": "r²SCAN", "starting_structure": "a calculated one from the Alexandria database"}, "ground_state": {"method": "r²SCAN", "program": "our DFT code", "energy_above_hull_meV_per_atom": 79, "magnetic_order": "none"}, "notes_on_the_results": {"notes": ["Within 1.5 eV of the Fermi level the density of states, per eV and atom and averaged over about 0.1 eV, is highest (0.89) at −0.90 eV. Within 1.5 eV of the Fermi level it is lowest (0.31) at +0.25 eV."]}, "run_times": {"this_property": ["Our DFT code, r²SCAN single point with density of states (10 atoms, 300 k-points, 1,782-point k-mesh for the density of states): 12 s on 16 vCPUs (AMD EPYC)."]}}